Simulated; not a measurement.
{"formula": "Ba2(Se2O5)(SeO3)", "space_group": "P-1", "property": "electronic permittivity and Born charges", "method": {"name": "HSE06 perturbation theory, with the ions held, on the structure from r²SCAN", "program": "dft", "known_error": "In our tests of HSE06 on 19 crystals without moments, the electronic permittivity was typically 2% from the measured one, and at worst 35% too low."}, "notes": ["The indices and the reflectance, at normal incidence, hold well below the gap and above the vibrations, and the polarisability is by Clausius and Mossotti's relation. A single permittivity is a mean over directions, and the single index and the reflectance follow from the mean electronic permittivity. The principal indices are listed lowest first, and the birefringence is their spread.", "Tensors have x along a and y in the plane of a and b, and a Born tensor is that of the atom at its site's listed position, with a row for each direction of the field. An element's sites are numbered in the structure's order.", "The structure's stability wasn't tested in HSE06.", "The remaining notes are on the crystal's structure and ground state.", "The gap in r²SCAN is typically 20 to 30% too narrow, by our tests."], "caution": "The crystal's structure or ground state is in some doubt; see the notes after the results.", "values": {"electronic_permittivity": 2.84, "refractive_index": 1.69, "principal_refractive_indices": [1.631, 1.663, 1.761], "birefringence": 0.13, "reflectance_below_the_gap": 0.065, "electronic_polarisability_Å3_per_formula_unit": 22.7, "electronic_permittivity_tensor": [[2.84, 0.07, 0.13], [0.07, 2.72, 0.13], [0.13, 0.13, 2.97]], "born_charges_e": [{"site": "Ba1", "mean": 2.69, "tensor": [[2.54, -0.02, -0.2], [-0.03, 2.72, -0.21], [-0.23, 0, 2.82]]}, {"site": "Ba2", "mean": 2.74, "tensor": [[2.95, -0.07, -0.07], [-0.14, 2.63, 0.18], [-0.12, 0.22, 2.65]]}, {"site": "Se1", "mean": 2.57, "tensor": [[2.57, 1.04, -0.42], [0.35, 2.49, 0.44], [-0.29, 1.08, 2.64]]}, {"site": "Se2", "mean": 2.72, "tensor": [[2.35, -0.46, 1.15], [0.13, 2.5, 0.79], [0.83, 0.11, 3.31]]}, {"site": "Se3", "mean": 2.36, "tensor": [[2.73, 0.06, 0.25], [-0.04, 1.49, 0.05], [0.18, 0, 2.86]]}, {"site": "O1", "mean": -1.88, "tensor": [[-2.1, -0.41, -1.34], [-0.77, -1.21, -0.67], [-1.76, -0.35, -2.31]]}, {"site": "O2", "mean": -1.5, "tensor": [[-1.4, 0.5, 0.05], [0.66, -1.72, -0.38], [0.67, -1.01, -1.39]]}, {"site": "O3", "mean": -1.71, "tensor": [[-2.29, -0.72, -0.52], [-0.19, -1.36, 0.01], [-0.46, -0.21, -1.46]]}, {"site": "O4", "mean": -1.5, "tensor": [[-1.16, 0.3, 0.13], [-0.39, -2.22, 0], [0.2, -0.08, -1.11]]}, {"site": "O5", "mean": -1.58, "tensor": [[-1.22, 0.14, -0.29], [0.54, -1.46, -0.95], [0.48, -0.58, -2.05]]}, {"site": "O6", "mean": -1.54, "tensor": [[-1.69, -0.89, 0.89], [-0.31, -1.31, 0.44], [0.13, 0.34, -1.62]]}, {"site": "O7", "mean": -1.67, "tensor": [[-1.27, 0.12, -0.18], [0.14, -1.15, 0.25], [-0.22, 0.78, -2.6]]}, {"site": "O8", "mean": -1.72, "tensor": [[-2.01, 0.42, 0.55], [0.05, -1.42, 0.04], [0.57, -0.31, -1.73]]}]}, "structure": {"cell": {"a": 5.929, "b": 9.004, "c": 9.811, "alpha": 94.48, "beta": 95.78, "gamma": 105.14}, "sites": [["Ba", "2i", 0.1732, 0.3079, 0.0262], ["Ba", "2i", 0.2625, 0.543, 0.6465], ["Se", "2i", 0.1415, 0.1563, 0.3981], ["Se", "2i", 0.3395, 0.945, 0.836], ["Se", "2i", 0.3536, 0.6794, 0.2446], ["O", "2i", -0.1061, 0.0204, 0.2919], ["O", "2i", 0.0192, 0.2875, 0.4653], ["O", "2i", 0.0724, 0.5791, 0.1798], ["O", "2i", 0.2368, 0.7575, 0.855], ["O", "2i", 0.2681, 0.0347, 0.9728], ["O", "2i", 0.3027, 0.2431, 0.2818], ["O", "2i", 0.4001, 0.6173, 0.4001], ["O", "2i", 0.509, 0.5823, 0.1491]], "relaxed_in": "r²SCAN", "starting_structure": "a guess, made by putting other elements into another crystal's structure, and relaxing or resizing it with learned potentials"}, "ground_state": {"method": "r²SCAN", "program": "dft", "energy_above_hull_meV_per_atom": 31, "magnetic_order": "none"}, "notes_on_the_results": {"notes": ["The remaining notes are on the crystal's structure and ground state.", "The crystal's relaxation moved far from the starting structure."]}, "run_times": {"this_property": ["HSE06 single point (26 atoms, 6 k-points): 27 s on 16 vCPUs (Intel Xeon).", "HSE06 DFPT permittivity and Born charges with their ground state (26 atoms, 6 k-points, further k-points of its own for the field's response): 3.0 min on 16 vCPUs (Intel Xeon).", "Together these used 54 vCPU-minutes."]}}